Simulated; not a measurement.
{"formula": "Cu2Sn3", "space_group": "R-3c", "property": "optical response and colour of a metal", "method": {"name": "r²SCAN", "program": "dft", "known_error": "In our tests on 21 metals, its reflectance near 633 nm missed the measured one by 4 percentage points in the median, but by 19 to 28 in copper, TiN and AuAl₂, and in an earlier test by 38 in VN."}, "notes": ["The spectrum is that of independent particles, without local fields or spin–orbit coupling. The free electrons' damping isn't calculated, but taken as 0.1 eV. The transitions between bands are smeared by 0.1 eV, and their lifetimes, which would smooth peaks and dips, are left out.", "A reflectance is a flat surface's at normal incidence, and the colour is that of its mirror reflection in daylight. They and ε are means over polarisations. The film is free-standing and has that mean ε, and the sunlight is AM1.5G. The sphere is far smaller than the wavelength, and a value for a range is a mean over photon energy.", "r²SCAN puts the filled d bands of Cu too high, so any transitions from them begin too low, in a true metal by some tenths of an eV.", "The lowest plasmon is taken as the first energy at which ε₁ rises through zero with an ε₂ under 2, or under 5 if that zero is sharp. The strongest peak of energy loss can lie far higher. Over 8 eV ε₁ often grazes zero, so the plasmon can be many eV wide, and another zero could have counted. Its energy hasn't been tested against measurement.", "The remaining notes are on the crystal's structure and ground state.", "r²SCAN puts grey tin, the reference for Sn, about 0.1 eV per atom too far below white tin, the metal (against the real difference in Mehl et al., arXiv:2010.07168). So a metal's formation energy can be about 0.1 eV too high for each Sn atom, as our fit to measured intermetallics also finds, with a wide scatter. That changes its energy above the hull only where elemental Sn is a competing phase."], "structure": {"cell": {"a": 6.84, "c": 15.57}, "sites": [["Cu", "12c", 0, 0, 0.1698], ["Sn", "18e", 0.3508, 0, 0.25]], "relaxed_in": "r²SCAN", "starting_structure": "a calculated one from the Alexandria database"}, "values": {"unscreened_plasma_energy_of_free_electrons_eV": 5.99, "least_unscreened_plasma_energy_over_polarisations_eV": 5.91, "polarisation_of_plasmon_and_onset": "none, as they are those of the mean ε", "lowest_plasmon_eV": 14.06, "interband_onset_eV": null, "reflectance_percent": {"450 nm": 80, "550 nm": 83, "633 nm": 83, "650 nm": 83}, "permittivity_at_633_nm": {"ε1": -33, "ε2": 24}, "interband_ε2": {"0.5 eV": 132, "0.75 eV": 116, "1 eV": 73, "1.25 eV": 62, "1.5 eV": 52, "2 eV": 22, "3 eV": 7.1, "5 eV": 4.4}, "plasmonic_quality_−ε1/ε2_at_633_nm": 1.4, "colour_CIELAB": {"L*": 93, "a*": -1, "b*": 2, "C*": 2}, "sunlight_absorbed_by_an_opaque_piece_percent": 19, "daylight_through_a_10_nm_film_percent": 15, "width_of_hyperbolic_range_eV": 0.0, "absorption_of_a_small_sphere_in_water_um2_per_um3": {"400 to 700 nm": 7.9, "700 to 1350 nm": 1.8}, "mean_interband_ε2_from_800_to_2500_nm": 83}, "ground_state": {"method": "r²SCAN", "program": "dft", "energy_above_hull_meV_per_atom": 105, "magnetic_order": "none"}, "notes_on_the_results": {"notes": ["The free electrons' plasma energy is 5.99 eV (6.0 across c and 5.9 along c). With the transitions between bands, the lowest plasmon lies at 14.06 eV, where the mean ε₁ rises through zero and ε₂, with the free electrons' part, is 0.48.", "The mean ε₂ of the transitions between bands is already over 1 at 0.3 eV, the lowest energy that is looked at, so no onset is given. A clear window, in which it stays under 1 just above the plasmon, is looked for only where the plasmon lies under 5 eV.", "At 633 nm, depending on the polarisation, it reflects 84% across c and 80% along c, a contrast of 4 points.", "The absorption of a small sphere of it in water has no strong, clear peak between 0.5 and 5 eV, but rises to 116 μm² per μm³ by 5 eV. The sphere's plasmon needs ε₁ near −3.5 and a small ε₂.", "The remaining notes are on the crystal's structure and ground state.", "Another structure of this formula, one from Alexandria in space group P6_3/mmc, lies 32 meV per atom below the crystal."]}, "run_times": {"this_property": ["r²SCAN single point with independent-particle optics (10 atoms, 7×7×7 k-mesh, 143 bands, k·p interpolation between the k-points): 2.7 min on 4 vCPUs (Intel Xeon)."]}}